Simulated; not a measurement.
{"formula": "NaPdAlF6", "space_group": "P-31c", "property": "band gap", "method": {"name": "HSE06, without phonons or spin–orbit coupling", "program": "dft", "known_error": "In our one test on a magnet of a 4d or 5d metal HSE06's gap was about 2 eV wider than the measured one, and in 44 magnetic insulators of 3d metals it missed by 0.7 eV on average."}, "notes": ["The least direct gap is taken within one spin.", "Excitations within a partly filled d shell can absorb light far below this gap.", "The remaining notes are on the crystal's structure and ground state.", "r²SCAN can choose the wrong magnetic order, or give one to a crystal that really has none."], "caution": "The crystal's structure or ground state is in some doubt; see the notes after the results.", "structure": {"cell": {"a": 5.323, "c": 9.26}, "sites": [["Na", "2b", 0, 0, 0], ["Pd", "2c", "1/3", "2/3", 0.25], ["Al", "2d", "2/3", "1/3", 0.25], ["F", "12i", 0.0514, 0.385, 0.6394]], "relaxed_in": "r²SCAN", "starting_structure": "a calculated one from the Alexandria database"}, "values": {"band_gap_eV": 4.19, "gap_type": "between opposite spins", "valence_top_at": "Γ", "conduction_bottom_at": "M", "least_direct_gap_eV": 4.62, "least_direct_gap_at": "M"}, "ground_state": {"method": "r²SCAN", "program": "dft", "energy_above_hull_meV_per_atom": 28, "band_gap_eV": 2.39, "magnetic_order": "ferromagnetic", "kind_of_order_is_decided_in_this_method": false}, "notes_on_the_results": {"notes": ["The valence top is in the majority spin, and the conduction bottom in the other.", "The remaining notes are on the crystal's structure and ground state.", "The magnetic order is undecided, since the lowest states are too close to rank with confidence."]}, "run_times": {"this_property": ["HSE06 single point with band energies (18 atoms, 48 k-points, bands at 2 k-points, spin-polarised): 37 s on 16 vCPUs (Intel Xeon)."]}}